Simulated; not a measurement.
{"formula": "RbY(SeO3)2", "space_group": "Pnma", "property": "band gap", "method": {"name": "HSE06, without phonons or spin–orbit coupling, but for the values that name the coupling", "program": "dft", "known_error": "In our tests on crystals other than halides to which it gave 4 to 6 eV, HSE06 missed 14 measured band gaps by 0.4 eV on average, nearly always too narrow, and 28 edges of absorption by as much, either way."}, "notes": ["HSE06's band edges were sought on its k-mesh, at points where the ground state's bands lie at or near their edges, and where its own levels pointed to a narrower gap. So a place that symmetry doesn't fix is usually taken from those bands, and is only rough.", "Coordinates of k are in the reciprocal axes of the conventional cell."], "values": {"band_gap_eV": 5.74, "gap_type": "indirect", "valence_top_at": "Γ", "conduction_bottom_at": "near k = (0, 0.1, 0.4)", "least_direct_gap_eV": 5.78, "least_direct_gap_at": "Γ", "band_gap_with_spin_orbit_eV": 5.73}, "structure": {"cell": {"a": 13.838, "b": 5.78, "c": 8.812}, "sites": [["Rb", "4c", 0.1265, 0.25, 0.009], ["Y", "4c", 0.399, 0.25, 0.1904], ["Se", "4c", 0.2028, 0.25, 0.4824], ["Se", "4c", 0.4379, 0.25, 0.7856], ["O", "4c", 0.3191, 0.25, 0.4172], ["O", "4c", 0.4749, 0.25, 0.9677], ["O", "8d", -0.0001, 0.5216, 0.2122], ["O", "8d", 0.205, 0.0211, 0.6029]], "relaxed_in": "r²SCAN", "starting_structure": "a measured one from the Crystallography Open Database"}, "ground_state": {"method": "r²SCAN", "program": "dft", "energy_above_hull_meV_per_atom": 0, "band_gap_eV": 4.77, "magnetic_order": "none"}, "notes_on_the_results": {"notes": ["The gap with spin–orbit coupling is HSE06's, less the 0.01 eV that the coupling takes from the gap in r²SCAN on this structure."]}, "run_times": {"this_property": ["HSE06 single point with band energies (40 atoms, 8 k-points, bands at 5 k-points): 37 s on 16 vCPUs (AMD EPYC).", "r²SCAN+SOC single point with band energies (40 atoms, 12 k-points, with a search for the band edges over many further k-points): 35 s on 16 vCPUs (AMD EPYC).", "Together these used 19 vCPU-minutes.", "Of these, the runs added for a study of the band edges with spin–orbit coupling (methods run: r²SCAN+SOC) used 9.3 vCPU-minutes.", "A calculation may also rest on runs that weren't added for it."]}}